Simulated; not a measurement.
{"formula": "CuAlO2", "space_group": "R-3m", "property": "the electronic and static permittivities, Born charges and optical vibrations at Γ", "method": {"name": "the dielectric response, starting from the crystal as relaxed in r²SCAN+D3", "program": "our DFT code", "run_in": "r²SCAN+D3", "as_run": ["Our DFT code calculated the response to a field and the vibrations at Γ by perturbation theory in r²SCAN+D3, for the relaxed crystal. The k-mesh may be coarse for the vibrations. It wasn't refined further, since a small error in their forces would change the static permittivity by under 4%."], "by_quantity": ["birefringence: r²SCAN+D3, of the electrons alone, at long wavelengths; in size", "refractive index: r²SCAN+D3, of the electrons alone, at long wavelengths"], "in_general": "Perturbation theory gives the electronic permittivity and, except in most magnets, the Born charges. Where it can't take the ground state's functional, another stands in. Harmonic vibrations give the ions' part. Against measurements, r²SCAN's electronic permittivity was typically 5% off (HSE06's 2%), at worst 31% high or 66% low, and the top frequency 3%. Across 120 crystals, r²SCAN's static permittivity was typically 4% off below 20, and 21% above. Our DFT code gives the electrons' response and force constants. A repeat uses VASP. Our own scripts take slopes where runs give only forces or Berry phases, impose symmetry and sum rules, find the modes, and apply Gonze and Lee's formulas."}, "caution": "Some of these results are doubtful; see the notes after them.", "values": {"electronic_permittivity": 5.28, "static_permittivity": 9.0, "refractive_index": 2.298, "birefringence": 0.367, "lowest_optical_vibration_at_Γ_in_cm⁻¹": 157, "highest_vibration_at_Γ_without_the_longitudinal_shift_in_cm⁻¹": 783, "highest_vibration_at_Γ_with_the_longitudinal_shift_in_cm⁻¹": 891}, "structure": {"cell": {"a": 2.831, "c": 16.908}, "sites": [["Cu", "3a", 0, 0, 0], ["Al", "3b", 0, 0, 0.5], ["O", "6c", 0, 0, 0.1097]], "relaxed_in": "r²SCAN+D3", "starting_structure": "a calculated one from the Materials Project"}, "notes_on_the_results": {"notes": ["Our DFT code calculated the response to a field and the vibrations at Γ by perturbation theory in r²SCAN+D3, for the relaxed crystal. The k-mesh may be coarse for the vibrations. It wasn't refined further, since a small error in their forces would change the static permittivity by under 4%.", "Electronic permittivity ε∞, with the ions held: 5.83 in the plane of a and b and 4.19 along c, with a mean of 5.28. Well below the gap and above the vibrations, the mean gives a refractive index of 2.298, and the birefringence is 0.367, with the lower index for a field along c.", "Born charges in e, as means over directions: Cu +1.08 (principal values +0.87, +0.87 and +1.52), Al +3.03, O −2.06.", "Static permittivity, with the ions free and the cell held: 10.2 in the plane of a and b and 6.67 along c, with a mean of 9.02. Of the 3.74 that the ions add to the mean, 2.62 comes from the vibration at 517 cm⁻¹ (kinetic energy 51% O and 49% Al), 0.83 from that at 706 cm⁻¹ (63% O and 34% Al) and 0.30 from that at 157 cm⁻¹ (48% Cu, 29% Al and 23% O). The polar vibrations' mean frequency, weighted by what each adds and taken over inverse squares, is 397 cm⁻¹.", "Optical vibrations at Γ, without the longitudinal shift, in cm⁻¹: 157* (×2), 433 (×2), 472*, 517* (×2), 706*, 783. Those marked * are infrared-active. The lowest one's kinetic energy is 48% Cu, 29% Al and 23% O, and the highest one's 100% O. With the field that a long polar wave brings, the highest frequency in any direction is 891 cm⁻¹, and that vibration's kinetic energy is 63% O and 33% Al."]}, "run_times": {"this_calculation": ["Our DFT code, r²SCAN+D3 DFPT Γ-point phonons, permittivity and Born charges with their ground state (4 atoms, 400 k-points, 400-point k-mesh for the density and further k-points of its own for the field's response): 28 s on 4 vCPUs (Intel Xeon)."]}}